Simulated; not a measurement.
{"formula": "InSn2Sb3", "space_group": "I4/mmm", "property": "Mössbauer parameters", "of": {"nucleus": "119Sn"}, "method": {"name": "r²SCAN+rVV10", "program": "dft", "known_error": "In our tests its isomer shifts missed 27 measured ones by 0.12 mm/s on average, and its splittings were typically a quarter off, and too large for tin(II)."}, "notes": ["The parameters are for atoms at rest. Velocities are for the γ ray of 23.87 keV. The splitting has the sign of eQVzz, for the excited level's tabulated quadrupole moment Q of −132 mb (Stone, IAEA, INDC(NDS)-0833, 2021).", "The isomer shift is against CaSnO₃ or SnO₂, from the density at the nucleus by a straight line that is fitted to the measured shifts of 27 sites. How well it ranks similar crystals hasn't been tested.", "Spin–orbit coupling is left out, which can move the gradients at and beside In, Sn and Sb. In our tests it moved some heavy elements' by next to nothing, and Bi's in Bi₂Se₃ by over half."], "values": {"sites": {"Sn": {"isomer_shift_mm_per_s": 2.49, "quadrupole_splitting_mm_per_s": 0.04}}}, "structure": {"cell": {"a": 4.308, "c": 18.235}, "sites": [["In", "2a", 0, 0, 0], ["Sn", "4e", 0, 0, 0.3327], ["Sb", "2b", 0, 0, 0.5], ["Sb", "4e", 0, 0, 0.1663]], "relaxed_in": "r²SCAN+rVV10", "starting_structure": "a calculated one from the Alexandria database"}, "ground_state": {"method": "r²SCAN+rVV10", "program": "dft", "energy_above_hull_meV_per_atom": 52, "magnetic_order": "none"}, "notes_on_the_results": {"notes": ["At Sn, a coarser mesh of k-points changes the quadrupole splitting by 0.02 mm/s.", "So its gradient, in 10²¹ V/m², isn't given as a value: Vzz = −0.50 along c (towards a neighbouring Sb) and η = 0.", "By Löwdin's projections, Sn's valence shell holds 1.59 s and 2.33 p electrons, of which the p orbital along the axis of Vzz holds 0.78 electrons, and the two across it 0.78 each on average. These counts move charge from anions to cations, so they compare only between sites with like neighbours, and to about 0.03 electron. In our tests an imbalance of under 0.2 electron followed the gradient poorly. In a few test crystals an s electron was worth about +3.6 mm/s of shift, and a p electron −0.4."]}, "run_times": {"this_property": ["r²SCAN+rVV10 single point with electric field gradients (6 atoms, 2,352 k-points): 10 s on 16 vCPUs (AMD EPYC).", "r²SCAN+rVV10 single point with electric field gradients (6 atoms, 1,125 k-points): 16 s on 4 vCPUs (AMD EPYC).", "r²SCAN+rVV10 single point (6 atoms, 512 k-points): 19 s on 4 vCPUs (AMD EPYC).", "Together these used 5.0 vCPU-minutes."]}}